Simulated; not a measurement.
{"formula": "YPdSb", "space_group": "F-43m", "property": "Seebeck coefficient against doping and temperature", "of": {"carriers": "electrons"}, "method": {"name": "Boltzmann equation at a constant relaxation time, on r²SCAN's bands with spin–orbit coupling", "program": "The DFT code and BoltzTraP2 26.3.1", "known_error": "In our tests on 18 doped crystals with gaps under 1 eV in r²SCAN, it missed 76 measured coefficients by 24 μV/K in the median, and nine in ten by under 100."}, "notes": ["BoltzTraP2 interpolated the bands from 150 k-points that symmetry leaves distinct, and misses further points near the edges by about 1 meV.", "In an intermetallic compound of a transition metal, HSE06 can make the gap far too wide.", "The undoped values hang on the gap, and the coefficient above all on the assumption that electrons and holes have the same relaxation time.", "Each mass is that of one parabolic band with as many electrons and the same conductivity or Seebeck coefficient. Those are of the electrons alone, and count the undoped crystal's own among them.", "While one sign of carrier conducts, the coefficient depends on how the relaxation time changes with energy, and not on its length. The second set of values has scattering in proportion to the density of states, which in doped crystals missed measurements by more, nearly always falling short, and sometimes had the wrong sign.", "The highest power factor is sought among the dopings of 10¹⁷ to 10²¹ per cm³ that give the coefficient the carriers' own sign, and leave the Fermi level within 0.5 eV of the gap.", "Doping only moves the Fermi level in the static crystal's bands, which is crude at 10²¹ per cm³. Phonon drag and polarons are left out, and whether the crystal can be so doped or so heated isn't calculated."], "caution": "Some of these results are doubtful; see the notes after them.", "values": {"net_doping_per_cm3": [1e+18, 1e+19, 1e+20, 1e+21], "seebeck_coefficient_microvolt_per_K": {"300 K": [-280, -392, -203, -53], "600 K": [28, -113, -264, -99], "900 K": [16, -19, -223, -134]}, "seebeck_coefficient_with_scattering_by_density_of_states_microvolt_per_K": {"300 K": [293, -301, -179, -40], "600 K": [193, 183, -153, -77], "900 K": [140, 139, 31, -103]}, "conductivity_over_relaxation_time_1e18_per_ohm_m_s": {"300 K": [0.078, 0.49, 4.9, 50], "600 K": [1.3, 1.3, 5.1, 50], "900 K": [4.3, 4.2, 6.2, 49]}, "undoped_seebeck_coefficient_microvolt_per_K": {"300 K": 122, "600 K": 43, "900 K": 20}, "undoped_seebeck_coefficient_with_scattering_by_density_of_states_microvolt_per_K": {"300 K": 349, "600 K": 192, "900 K": 140}, "undoped_conductivity_over_relaxation_time_1e18_per_ohm_m_s": {"300 K": 0.077, "600 K": 1.3, "900 K": 4.3}, "undoped_carriers_of_each_sign_per_cm3": {"300 K": 4.4e+17, "600 K": 8.5e+18, "900 K": 3e+19}, "fermi_level_above_the_conduction_band_bottom_eV": {"300 K": [-0.11, -0.06, 0.01, 0.17], "600 K": [-0.17, -0.14, -0.04, 0.17], "900 K": [-0.2, -0.19, -0.09, 0.15]}, "conductivity_mass_in_electron_masses": {"300 K": [0.58, 0.58, 0.57, 0.56], "600 K": [0.57, 0.57, 0.57, 0.56], "900 K": [0.57, 0.57, 0.57, 0.57]}, "seebeck_mass_in_electron_masses": {"300 K": [2.2, 2.2, 2.1, 1.8], "600 K": [2.0, 2.0, 2.0, 1.8], "900 K": [1.9, 1.9, 1.9, 1.8]}, "highest_power_factor_over_relaxation_time_1e10_W_per_m_K2_s": {"300 K": 22, "600 K": 53, "900 K": 89}, "doping_at_that_power_factor_per_cm3": {"300 K": 2e+20, "600 K": 5e+20, "900 K": 9e+20}, "seebeck_coefficient_at_that_power_factor_microvolt_per_K": {"300 K": -149, "600 K": -149, "900 K": -142}, "gap_of_these_bands_eV": 0.21}, "structure": {"cell": {"a": 6.575}, "sites": [["Y", "4a", 0, 0, 0], ["Pd", "4c", 0.25, 0.25, 0.25], ["Sb", "4b", 0.5, 0.5, 0.5]], "relaxed_in": "r²SCAN", "starting_structure": "a calculated one from the Materials Project"}, "ground_state": {"method": "r²SCAN", "program": "dft", "energy_above_hull_meV_per_atom": 0, "magnetic_order": "none"}, "notes_on_the_results": {"notes": ["The undoped crystal's own electrons and holes change the coefficient by 10 μV/K or more up to 10¹⁸ per cm³ at 300 K, up to 10²⁰ at 600 K and up to 10²⁰ at 900 K, and the second set's often at heavier doping and lower temperature too. Those values, of which some even have their sign reversed, hang on the gap, and on giving electrons and holes the same relaxation time. HSE06 gives these bands a gap of 0.34 eV.", "The bands have a gap of 0.21 eV, against a gap of 0.29 eV without spin–orbit coupling.", "Within 0.3 eV of their bottom, the conduction bands have minima at X (3 valleys). Valleys with a barrier of under 15 meV between them count as one.", "The remaining notes are on the crystal's structure and ground state.", "Without spin–orbit coupling, a narrow gap in r²SCAN of a compound of Sb, Te, Hg or Tl can be too wide as well as too narrow."]}, "run_times": {"this_property": ["r²SCAN+SOC single point with band energies, 4 runs (3 atoms, 7×7×7 k-mesh): from 7 s (bands at 6 k-points) to 14 s (bands at 76 k-points) on 4 vCPUs (AMD EPYC), summing to 43 s.", "BoltzTraP2, band interpolation and Boltzmann transport (3 atoms, 12 bands, 150 irreducible k-points): 19 s on 4 vCPUs (Intel Xeon).", "BoltzTraP2, band interpolation and search for valleys (3 atoms, 12 bands, 150 irreducible k-points): 27 s on 4 vCPUs (AMD EPYC).", "Together these used 5.9 vCPU-minutes."]}}